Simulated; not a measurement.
{"formula": "KLuO2", "space_group": "R-3m", "property": "refractive index and optical absorption", "method": {"name": "r²SCAN by independent particles, moved to HSE06's gap, without excitons, local fields, phonons or spin–orbit coupling", "program": "dft", "known_error": "In our tests on 54 crystals with direct gaps over 1.2 eV, it missed the refractive index measured below the gap by 3% on average, while Abbe numbers were about a quarter too high, and absorption near the edge was often only half the measured."}, "notes": ["r²SCAN puts lutetium's filled 4f level too high, so it may form the valence top here or mix into it, where a real crystal's doesn't.", "The remaining notes are on the crystal's structure and ground state.", "The gap in r²SCAN is typically 20 to 30% too narrow, by our tests."], "structure": {"cell": {"a": 3.371, "c": 18.539}, "sites": [["K", "3a", 0, 0, 0], ["Lu", "3b", 0, 0, 0.5], ["O", "6c", 0, 0, 0.2281]], "relaxed_in": "r²SCAN", "starting_structure": "a calculated one from the Materials Project"}, "values": {"refractive_index_at_long_wavelengths": 1.83, "electronic_permittivity": 3.35, "refractive_index_at_589_nm": 1.86, "refractive_index_at_589_nm_by_polarisation": {"across c": 1.88, "along c": 1.81}, "birefringence_at_long_wavelengths": 0.065, "birefringence_at_589_nm": 0.07, "abbe_number": 44, "onset_of_direct_absorption_at_1_per_μm_eV": 5.49, "onset_above_band_gap_eV": 0.04, "onset_of_direct_absorption_at_10_per_μm_eV": 5.89, "direct_absorption_at_589_nm_per_μm": 0, "efficiency_of_an_ideal_solar_cell_0.5_μm_thick_by_direct_absorption_percent": 0.0}, "ground_state": {"method": "r²SCAN", "program": "dft", "energy_above_hull_meV_per_atom": 0, "magnetic_order": "none"}, "notes_on_the_results": {"notes": ["Every transition is moved up by 1.15 eV, which makes the least direct gap 5.45 eV, as in HSE06. That is also its band gap.", "The transition across r²SCAN's least direct gap, at Γ, is allowed: its Kane energy 2|p|²/m is 3.15 eV, as a mean over polarisations (4.7 across c and 0.00 along c). That is summed over the 2 transitions within about 0.03 eV of the lowest.", "Some polarisation reaches 1 per μm at 5.47 eV, and at 5.63 eV all of them do, a spread of 0.16 eV. By axis, it is first reached at 5.47 eV across c and 5.63 eV along c.", "Up to 12 eV, the mean ε₂, smoothed by 0.1 eV, has peaks of 2.8 at 7.3 eV, 3.1 at 8.2 eV, 3.5 at 10.1 eV and 4.6 at 11.8 eV.", "The onsets share the error of HSE06's gap. In our tests on crystals other than halides to which it gave 4 to 6 eV, HSE06 missed 14 measured band gaps by 0.4 eV on average, nearly always too narrow, and 28 edges of absorption by as much, either way."]}, "run_times": {"this_property": ["HSE06 single point with band energies (4 atoms, 100 k-points, bands at 2 k-points): 3 s on 16 vCPUs (AMD EPYC).", "r²SCAN single point with independent-particle optics (4 atoms, 338 k-points, 169-point k-mesh for the optics, 42 bands, k·p interpolation between the k-points): 12 s on 4 vCPUs (AMD EPYC).", "r²SCAN single point with independent-particle optics (4 atoms, 338 k-points, 1 k-point for the optics, 13 empty bands): 5 s on 4 vCPUs (AMD EPYC).", "Together these used 1.9 vCPU-minutes."]}}